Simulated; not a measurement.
{"step": "Al(CH2CHCH2)(CH3)* → Al(CH3)* + CH2CHCH2*", "face": "NiAl(100)", "about": "Part of a network of reactions for the thermal atomic layer deposition of NiAl on itself. The slab was cut from the crystal at rev-vdW-DF2's lattice (a = 2.881 Å), and is 8.6 Å thick, with its lowest 57% of atoms held and Al outermost. In rev-vdW-DF2 its surface energy is 26% above that of the lowest face that was tried, (110), at chemical potentials midway between those of the film's equilibria with its two neighbouring solids. In rev-vdW-DF2's tests of this slab with Cl, CO and an adatom, a finer k-mesh than the energies' moved an energy of adsorption by up to 0.02 eV (1.4%), a wider cell (where the site was the same) by 0.007 eV (0.4%), and more held layers by 0.03 eV (1.9%), where the percentages are of those energies' mean size.", "method": "Plane-wave PAW DFT in our DFT code. rev-vdW-DF2 made the structures and vibrations, from starts that learned potentials proposed, and r²SCAN+rVV10, optB88-vdW and RPBE are single points on those structures. optB88-vdW is close kin to rev-vdW-DF2, so their agreement shows little, and RPBE has no dispersion, so it binds large fragments too weakly. A star marks what is adsorbed. Each fragment is alone in its cell on a clean face, where a film that grows is crowded and rough. Energies are electronic, with no zero-point energy unless they say so. The slab is Al48Ni36, with its lowest 48 atoms held, in a cell of 1.00 nm² by 27.5 Å, with a dipole correction. Its k-mesh is 2×2 shifted for structures and 3×3 shifted for energies, which are extrapolated from a Gaussian smearing of 0.2 eV. Each energy had a search for lower electronic states. rev-vdW-DF2's also tested for a magnet, and the other methods have spin only where it found one. Wavenumbers are with the slab held still, so by the reduced mass the stretch of a bond to one of its atoms is too low, by up to about half where that atom is much the lighter. Reactants and products are each at their lowest found, and apart, from runs that aren't among those timed here. Atoms count as bonded within 1.22 times the sum of their covalent radii plus 0.1 Å, and hollows of different stacking aren't told apart.", "search": "The learned potential PET-MAD began 32 scans, and refined the lowest, which it also tried at 24 other places. Another learned potential climbed from 32 copies of the lowest tops. DFT tried 2 of the lowest paths, and a lower one may exist. Moves between sites and conformers are taken to be faster than the step. One calculator jumped between all these structures, which is the likely cause of any warning on its trajectory's energy.", "known_errors": ["Against 15 barriers of small molecules on Ru, Rh, Ir and NiAl, derived from measurements (three are those of functionals that match molecular beams, one of them RPBE), the mean absolute error was 0.41 eV (46% of the mean size) in rev-vdW-DF2, 0.50 (55%) in r²SCAN+rVV10, 0.35 (39%) in optB88-vdW and 0.16 (18%) in RPBE. On average rev-vdW-DF2 put the 7 from the gas 0.56 eV (77%) too low, the 5 splittings on the surface 0.29 eV (31%) too low and the 3 recombinations 0.28 eV (22%) too high. In rev-vdW-DF2, 29 differences between them of over 0.2 eV (0.87 on average) were 58% off, and 86% had the right sign. So rev-vdW-DF2 missed our pass mark (0.2 eV and 25%, with differences under 50% off and 85% right in sign). RPBE met it. Trends between faces are barely tested. No measured case had a halogen, a precursor or a large ligand, or was on Mo or a silicide.", "In all 26 whole reactions that were checked against tabulated enthalpies (of metal halides, carbonyls and RuO₄), all four methods put the way from the gaseous precursor to the film too far uphill, by a mean 1.6 to 1.9 eV a molecule (47% to 57% of the mean size). Their spread doesn't show this error, and how it's shared among the steps is unknown.", "A random 162 steps were searched again on PET-MAD alone, about three times as hard and from another seed. In rev-vdW-DF2 its top was over 0.1 eV lower (about 14% of a typical barrier) in 24, and that much higher in 11. Only 10 of the lower ones were converged saddles that lead to the products, and those were at most 0.5 eV lower.", "As a test of the program alone, VASP made r²SCAN+rVV10 single points on the same structures for 1099 steps of smaller fragments without spin. Its barriers differed from our DFT code's by a mean 0.004 eV (0.6% of their mean size), and by at most 0.03."], "outcome": "The top is a saddle that was converged on DFT's forces, with a negative curvature along its mode. DFT relaxations from its two sides gave the structures before and after it. Those could stop at 0.05 eV/Å, so either may be a shelf and no true minimum.", "top_above_the_reactants_eV": {"rev-vdW-DF2": 0.05, "r²SCAN+rVV10": -0.04, "optB88-vdW": 0.1, "RPBE": 0.12, "range": "0.16 eV, of values near zero (0.14 eV without RPBE)"}, "reaction_energy_eV": {"rev-vdW-DF2": -1.09, "r²SCAN+rVV10": -1.19, "optB88-vdW": -1.07, "RPBE": -1.22, "range": "0.15 eV, 13% of their mean size (0.12 eV without RPBE)", "signs": "agree"}, "rates": {"about": "By transition-state theory, at kT/h over the highest in free energy of the top and the two sides, with no tunnelling, diffusion or count of equivalent paths. Where two fragments meet, a constant is per site, and is to be multiplied by both coverages. The adsorbate's atoms vibrate harmonically on a rigid slab, with imaginary modes and those under 50 cm⁻¹ raised to that, which understates the entropy of what is loosely bound.", "°C": [200, 300, 400], "forward": {"rev-vdW-DF2_zero_point_change_to_the_top_eV": -0.02, "rev-vdW-DF2_prefactor_over_the_top_at_300_°C_per_s": "2.0e+12", "log10_rate_constant_per_s": {"rev-vdW-DF2": [12.0, 12.1, 12.1], "r²SCAN+rVV10": [12.9, 12.8, 12.8], "optB88-vdW": [11.4, 11.6, 11.7], "RPBE": [11.2, 11.4, 11.5], "range": [1.7, 1.4, 1.3], "range_without_RPBE": [1.5, 1.2, 1.1]}}, "backward": {"rev-vdW-DF2_zero_point_change_to_the_top_eV": -0.03, "rev-vdW-DF2_prefactor_over_the_top_at_300_°C_per_s": "1.5e+12", "log10_rate_constant_per_s": {"rev-vdW-DF2": [0.4, 2.5, 3.9], "r²SCAN+rVV10": [0.2, 2.3, 3.8], "optB88-vdW": [0.0, 2.1, 3.6], "RPBE": [-1.9, 0.6, 2.3], "range": [2.3, 1.9, 1.6], "range_without_RPBE": [0.4, 0.4, 0.3]}}}, "in_rev-vdW-DF2": {"apart": {"Al(CH2CHCH2)(CH3)*": "Al to 2 Al; C to 1 Al (×2)", "Al(CH3)*": "Al to 4 Al", "CH2CHCH2*": "C to 1 Al (×3)"}, "along_the_path": {"before": {"eV_against_the_top_on_the_structures_mesh": -0.02, "parting_Al1–C2_Å": 2.2, "bonded": "Al to 3 Al; C to 1 Al (×3)"}, "top": {"eV_against_the_top_on_the_structures_mesh": 0.0, "parting_Al1–C2_Å": 2.44, "bonded": "Al to 3 Al; C to 1 Al (×3)"}, "after": {"eV_against_the_top_on_the_structures_mesh": -0.98, "parting_Al1–C2_Å": 4.62, "bonded": "Al to 4 Al; C to 1 Al (×3)"}}, "at_the_top": {"bonds_to_the_slab_Å": {"Al1–Al(s)": [2.55, 2.68, 3.07], "C2–Al(s)": [2.1], "C5–Al(s)": [2.05], "C7–Al(s)": [2.03]}, "own_bonds_Å": {"Al1–C2": 2.44, "C2–C5": 1.55, "C5–C7": 1.55, "Al1–C10": 1.97}, "bader_charge_e": "not given, as its basins were doubtful", "work_function_eV": {"clean": 4.22, "with_it": 4.18}, "largest_move_of_a_slab_atom_Å": 0.17, "wavenumbers_cm-1": "96i 76 89 122 140 151 193 205 225 362 378 425 459 511 596 611 620 649 803 899 955 1003 1023 1085 1113 1167 1238 1362 1368 1396 1400 2829 2868 2884 2894 2928 2942 3005 3008", "structure_Å": "Al1 0.00 0.00 2.07; C2 -1.02 -2.22 2.02; H3 -1.04 -3.32 2.11; H4 -0.54 -1.98 2.99; C5 -2.46 -1.65 1.93; H6 -2.60 -0.88 2.71; C7 -3.58 -2.72 2.03; H8 -4.49 -2.27 2.46; H9 -3.28 -3.55 2.70; C10 0.04 0.30 4.02; H11 0.73 -0.39 4.53; H12 0.38 1.33 4.21; H13 -0.96 0.19 4.48; Al(s) -0.15 -2.36 0.11; Al(s) -0.95 1.51 0.07; Al(s) 1.51 -0.03 0.02; Al(s) -2.56 -0.80 0.07; Al(s) -4.05 -3.28 0.14"}}, "notes": ["In r²SCAN+rVV10 the top lies below the reactants or the products, so the barrier is only the rise to the higher of those."], "run_times": ["a search for a fragment's poses with the learned potential PET-MAD (97 atoms): 927 s on 16 vCPUs (AMD EPYC).", "a search for a step's saddles with the learned potential PET-MAD (97 atoms): 1,132 s on 16 vCPUs (Intel Xeon).", "rev-vdW-DF2 search for a saddle and its ends in our DFT code, with the learned potential PET-MAD choosing the steps (97 atoms): 992 s on 16 vCPUs (Intel Xeon).", "rev-vdW-DF2 relaxation of a slab in our DFT code (84 atoms): 53 s on 16 vCPUs (Intel Xeon).", "rev-vdW-DF2 single point on a slab in our DFT code, with a search for lower electronic states, 3 runs (84 to 97 atoms): 37 to 358 s each on 16 vCPUs (AMD EPYC, Intel Xeon).", "r²SCAN+rVV10 single point on a slab in our DFT code, with a search for lower electronic states, 2 runs (84 to 97 atoms): 130 to 181 s each on 16 vCPUs (AMD EPYC).", "optB88-vdW single point on a slab in our DFT code, with a search for lower electronic states, 2 runs (84 to 97 atoms): 49 to 73 s each on 16 vCPUs (AMD EPYC, Intel Xeon).", "RPBE single point on a slab in our DFT code, with a search for lower electronic states, 2 runs (84 to 97 atoms): 44 to 66 s each on 16 vCPUs (AMD EPYC, Intel Xeon).", "searches for saddles and their ends with a learned potential, and not DFT (97 atoms): 9 s on one shared H100.", "rev-vdW-DF2 force constants of an adsorbate by finite differences in our DFT code, 3 runs (97 atoms): 385 to 601 s each on 16 vCPUs (AMD EPYC, Intel Xeon)."]}